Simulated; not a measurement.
{"material": "KNbO₃/SrHf₀.₇₅Ti₀.₂₅O₃ on SrHf₀.₇₅Ti₀.₂₅O₃(001)", "family": "junctions of perovskite oxides", "design": {"substrate": "SrHf0.75Ti0.25O3", "face": "001", "first": "KNbO3", "second": "SrHf0.75Ti0.25O3"}, "junction": "KNbO₃/SrHf₀.₇₅Ti₀.₂₅O₃ on SrHf₀.₇₅Ti₀.₂₅O₃(001)", "structure": "perovskite", "substrate": "SrHf₀.₇₅Ti₀.₂₅O₃", "face": "(001)", "method": {"program": "dft", "version": "0.2.0 for most permittivities and relaxations of superlattices", "settings": "PAW at 520 eV. Each layer is relaxed in r²SCAN as a strained bulk crystal. Its band edges are those of a dielectric-dependent hybrid, which is PBE0 with its share of exact exchange set once to the inverse of the layer's electronic permittivity in r²SCAN. r²SCAN adds the shifts from a finer k-mesh and from spin–orbit coupling. The potentials at the atoms of an r²SCAN superlattice line up the two layers, whose middles are held while the interfaces relax, and the barriers are the mean of its two interfaces'."}, "check_against_measurements": {"summary": "The barrier for holes was compared with five measured junctions (Schafranek et al., 2011; Treske et al., 2015; Baniecki et al., 2017; Kim et al., 2019; Hoffmann et al., 2026), which are too few for a verdict. Two of the five are photoemission values that their authors think 0.3 and 0.4 eV too small, and two more junctions were left out since laboratories disagree. Its mean error was 0.58 eV in a value, more than the measured values' mean size of 0.34 eV, and 0.43 eV in a change between two junctions, which beats predicting no change (0.73 eV) only through one of the five. Two barriers calculated as 1.1 eV were measured as 0.16 and 0.30 eV, and one calculated as −0.54 eV as 0.15 eV. HSE06, which hadn't been chosen beforehand, did better on the same five, with 0.37 eV in a value and 0.16 eV in a change. The barrier for electrons did worse than predicting no change, with a mean error of 1.2 eV on six junctions, whose values were derived from valence offsets and gaps, or from tunnelling fits that their authors call underestimates (Kim et al., 2017 and 2019; Cho et al., 2021). Alloys and the gaps are unchecked.", "properties": {"barrier for holes": {"bar": "missed, with too few cases, an error in a change of 0.43 eV, against a bar of 0.35 and 0.73 for predicting no change, and an error in a value of 0.58 eV, against a bar of 0.17", "least_change_taken_as_resolved": "0.75 eV"}}, "failed": {"barrier for electrons": "an error in a change of 0.83 eV, against a bar of 0.13 and 0.27 for predicting no change"}}, "warnings": "An alloy is one small ordered cell, the interfaces are undoped, and the atoms don't vibrate. Whether a layer could be grown, or would relax its strain, separate or take another structure, is untested. Each bulk layer keeps a centre of inversion, so a ferroelectric is calculated unpolarised. The superlattice's free planes can polarise. In five junctions with a titanate, barring their moves in the plane changed the r²SCAN line-up by up to 0.05 eV. Relaxed in the DFT code's r²SCAN, eleven alloys' lattice constants lay from 0.1% below to 0.8% above the interpolated ones, so an alloy's strains can be out by that much. Two B cations in equal amounts are in rock-salt order, whose gap may be far from a random alloy's. The layers share an AO plane at one interface and a BO₂ plane at the other, and the barriers are the mean of the two. Those planes leave no charge even where the cations' valences differ, so any electron gas is left out.", "definitions": "The barrier for electrons is the second layer's conduction edge less the first's, and that for holes is the first's valence edge less the second's. Of the four methods, the last is the result, and the only one that the check against measurements speaks of. The substrate only sets the lattice in the plane. Strain is positive under tension, against a lattice that in an alloy is interpolated linearly between calculated ones.", "barriers_from_the_first_layer_into_the_second_eV": {"r²SCAN": {"electrons": 1.288, "holes": 0.022}, "HSE06": {"electrons": 1.542, "holes": 0.039}, "dielectric-dependent hybrid": {"electrons": 1.659, "holes": 0.356}, "that hybrid with spin–orbit coupling": {"electrons": 1.691, "holes": 0.359}}, "calculated_alignment": "straddling (type I)", "layers": [{"material": "KNbO₃", "is_an_ordered_model_of_an_alloy": false, "strains_along_the_cell_vectors_in_the_plane_percent": [1.13, 1.13], "principal_strains_in_the_plane_percent": [1.13, 1.13], "strain_along_the_growth_percent": -0.42, "mean_bonds_A": {"Nb–O": 2.011}, "mean_B_O_B_angles_degrees": {"in the plane": 180.0, "across the plane": 180.0}, "electronic_permittivity_r2scan": 5.8, "share_of_exact_exchange": 0.173, "orbitals_of_the_edges_r2scan": {"valence": {"O 2p": 1.0}, "conduction": {"Nb 4d": 1.0}}, "gap_eV": {"r²SCAN": 1.876, "HSE06": 2.749, "dielectric-dependent hybrid": 2.85, "that hybrid with spin–orbit coupling": 2.812}, "structure_before_relaxing_A": {"symbols": ["O", "O", "O", "O", "O", "O", "O", "O", "O", "O", "O", "O", "Nb", "Nb", "Nb", "Nb", "K", "K", "K", "K"], "cell": [[5.716, 0.0, 0.0], [0.0, 5.716, 0.0], [0.0, 0.0, 7.938189]], "positions": [[1.2861, 1.5719, -0.198483], [4.1441, 1.2861, 0.198483], [1.5719, 4.4299, -0.198483], [4.4299, 4.1441, 0.198483], [0.285759, 0.0, 1.984547], [2.572241, 2.858, 1.984547], [1.2861, 1.5719, 4.167577], [4.1441, 1.2861, 3.770612], [1.5719, 4.4299, 4.167577], [4.4299, 4.1441, 3.770612], [-0.285759, 0.0, 5.953642], [3.143759, 2.858, 5.953642], [0.0, 0.0, 0.0], [2.858, 2.858, 0.0], [0.0, 0.0, 3.969095], [2.858, 2.858, 3.969095], [2.858, 0.0, 1.984547], [0.0, 2.858, 1.984547], [2.858, 0.0, 5.953642], [0.0, 2.858, 5.953642]]}, "structure_after_relaxing_A": {"symbols": ["O", "O", "O", "O", "O", "O", "O", "O", "O", "O", "O", "O", "Nb", "Nb", "Nb", "Nb", "K", "K", "K", "K"], "cell": [[5.716, 0.0, 0.0], [0.0, 5.716, 0.0], [0.0, 0.0, 7.958737]], "positions": [[1.428993, 1.429006, 7.958452], [4.286993, 1.428994, 0.000285], [1.429007, 4.287006, 7.958452], [4.287007, 4.286994, 0.000285], [0.000414, -4e-06, 1.989684], [2.857586, 2.857996, 1.989684], [1.428993, 1.429006, 3.979654], [4.286993, 1.428994, 3.979083], [1.429007, 4.287006, 3.979654], [4.287007, 4.286994, 3.979083], [5.715586, 4e-06, 5.969053], [2.858414, 2.858004, 5.969053], [0.0, -0.0, -0.0], [2.858, 2.858, -0.0], [0.0, -0.0, 3.979369], [2.858, 2.858, 3.979369], [2.858001, 6e-06, 1.989684], [-1e-06, 2.858006, 1.989684], [2.857999, -6e-06, 5.969053], [1e-06, 2.857994, 5.969053]]}}, {"material": "SrHf₀.₇₅Ti₀.₂₅O₃", "is_an_ordered_model_of_an_alloy": true, "strains_along_the_cell_vectors_in_the_plane_percent": [0.0, 0.0], "principal_strains_in_the_plane_percent": [0.0, 0.0], "strain_along_the_growth_percent": 0.19, "mean_bonds_A": {"Hf–O": 2.074, "Ti–O": 1.985}, "mean_B_O_B_angles_degrees": {"in the plane": 160.8, "across the plane": 161.6}, "electronic_permittivity_r2scan": 4.41, "share_of_exact_exchange": 0.227, "orbitals_of_the_edges_r2scan": {"valence": {"O 2p": 0.997}, "conduction": {"O 2p": 0.025, "Hf 5d": 0.212, "Ti 3d": 0.76}}, "gap_eV": {"r²SCAN": 3.186, "HSE06": 4.33, "dielectric-dependent hybrid": 4.865, "that hybrid with spin–orbit coupling": 4.862}, "structure_before_relaxing_A": {"symbols": ["O", "O", "O", "O", "O", "O", "O", "O", "O", "O", "O", "O", "Hf", "Hf", "Hf", "Ti", "Sr", "Sr", "Sr", "Sr"], "cell": [[5.716, 0.0, 0.0], [0.0, 5.716, 0.0], [0.0, 0.0, 8.083]], "positions": [[1.2861, 1.5719, -0.202091], [4.1441, 1.2861, 0.202091], [1.5719, 4.4299, -0.202091], [4.4299, 4.1441, 0.202091], [0.285777, 0.0, 2.02075], [2.572223, 2.858, 2.02075], [1.2861, 1.5719, 4.243591], [4.1441, 1.2861, 3.839409], [1.5719, 4.4299, 4.243591], [4.4299, 4.1441, 3.839409], [-0.285777, 0.0, 6.06225], [3.143777, 2.858, 6.06225], [0.0, 0.0, 0.0], [2.858, 2.858, 0.0], [0.0, 0.0, 4.0415], [2.858, 2.858, 4.0415], [2.858, 0.0, 2.02075], [0.0, 2.858, 2.02075], [2.858, 0.0, 6.06225], [0.0, 2.858, 6.06225]]}, "structure_after_relaxing_A": {"symbols": ["O", "O", "O", "O", "O", "O", "O", "O", "O", "O", "O", "O", "Hf", "Hf", "Hf", "Ti", "Sr", "Sr", "Sr", "Sr"], "cell": [[5.716, 0.0, 0.0], [0.0, 5.716, 0.0], [0.00387, -0.011829, 8.098737]], "positions": [[1.178507, 1.674827, 7.850581], [4.029379, 1.173994, 0.232025], [1.690491, 4.530177, 7.866712], [4.541363, 4.029345, 0.248156], [0.338347, 0.063318, 2.032557], [2.549693, 2.895969, 2.088941], [1.395124, 1.534215, 4.28207], [4.177596, 1.384816, 3.828958], [1.542274, 4.319356, 4.269779], [4.324747, 4.169957, 3.816667], [5.381523, -0.075147, 6.06618], [3.170178, 2.808202, 6.009796], [-0.0, -0.0, -0.0], [2.858, 2.858, -0.0], [0.001935, -0.005914, 4.049369], [2.859935, 2.852086, 4.049369], [2.869961, -0.10904, 2.082643], [-0.009292, 2.760959, 2.085108], [2.849909, 0.097211, 6.016094], [0.013162, 2.943212, 6.013629]]}}], "superlattice": {"thicknesses_A": {"KNbO₃": 21.9, "SrHf₀.₇₅Ti₀.₂₅O₃": 26.3}, "atoms_held": [1, 3, 6, 8, 11, 14, 17, 20, 23, 26, 29, 31, 34, 36, 39, 42, 45, 48, 51, 53, 56, 59, 63, 66, 70, 73, 76, 79, 82, 85, 89, 92, 95, 98, 102, 105, 108, 111, 115, 118], "structure_before_relaxing_A": {"symbols": ["O", "O", "O", "O", "O", "O", "O", "O", "O", "O", "O", "O", "O", "O", "O", "O", "O", "O", "O", "O", "O", "O", "O", "O", "O", "O", "O", "O", "O", "O", "O", "O", "O", "Nb", "Nb", "Nb", "Nb", "Nb", "Nb", "Nb", "Nb", "Nb", "Nb", "Nb", "K", "K", "K", "K", "K", "K", "K", "K", "K", "K", "K", "O", "O", "O", "O", "O", "O", "O", "O", "O", "O", "O", "O", "O", "O", "O", "O", "O", "O", "O", "O", "O", "O", "O", "O", "O", "O", "O", "O", "O", "O", "O", "O", "O", "O", "O", "O", "O", "O", "O", "Hf", "Hf", "Hf", "Hf", "Hf", "Hf", "Hf", "Hf", "Hf", "Hf", "Ti", "Ti", "Ti", "Sr", "Sr", "Sr", "Sr", "Sr", "Sr", "Sr", "Sr", "Sr", "Sr", "Sr", "Sr", "Sr"], "cell": [[5.716, 0.0, 0.0], [0.0, 5.716, 0.0], [0.012578, -0.038444, 48.207422]], "positions": [[1.44157, 1.390562, 48.207137], [1.428993, 1.429006, 7.958452], [1.428993, 1.429006, 15.917189], [4.286993, 1.428994, 7.959022], [4.286993, 1.428994, 15.917759], [1.441584, 4.248562, 48.207137], [1.429007, 4.287006, 7.958452], [1.429007, 4.287006, 15.917189], [4.287007, 4.286994, 7.959022], [4.287007, 4.286994, 15.917759], [5.716414, -4e-06, 1.989684], [5.716414, -4e-06, 9.948421], [5.716414, -4e-06, 17.907158], [2.857586, 2.857996, 1.989684], [2.857586, 2.857996, 9.948421], [2.857586, 2.857996, 17.907158], [1.428993, 1.429006, 3.979654], [1.428993, 1.429006, 11.938391], [1.428993, 1.429006, 19.897128], [4.286993, 1.428994, 3.979083], [4.286993, 1.428994, 11.93782], [4.286993, 1.428994, 19.896557], [1.429007, 4.287006, 3.979654], [1.429007, 4.287006, 11.938391], [1.429007, 4.287006, 19.897128], [4.287007, 4.286994, 3.979083], [4.287007, 4.286994, 11.93782], [4.287007, 4.286994, 19.896557], [5.715586, 4e-06, 5.969053], [5.715586, 4e-06, 13.92779], [2.858414, 2.858004, 5.969053], [2.858414, 2.858004, 13.92779], [2.858414, 2.858004, 21.886527], [0.0, -0.0, -0.0], [5.716, -0.0, 7.958737], [5.716, -0.0, 15.917474], [2.858, 2.858, 7.958737], [2.858, 2.858, 15.917474], [5.716, -0.0, 3.979369], [5.716, -0.0, 11.938106], [5.716, -0.0, 19.896843], [2.858, 2.858, 3.979369], [2.858, 2.858, 11.938106], [2.858, 2.858, 19.896843], [2.858001, 6e-06, 1.989684], [2.858001, 6e-06, 9.948421], [2.858001, 6e-06, 17.907158], [5.715999, 2.858006, 1.989684], [5.715999, 2.858006, 9.948421], [5.715999, 2.858006, 17.907158], [2.857999, -6e-06, 5.969053], [2.857999, -6e-06, 13.92779], [5.716001, 2.857994, 5.969053], [5.716001, 2.857994, 13.92779], [5.716001, 2.857994, 21.886527], [1.175604, 1.683699, 23.663055], [1.179474, 1.67187, 31.761792], [1.183344, 1.660041, 39.860529], [4.030346, 1.171037, 24.143236], [4.034216, 1.159208, 32.241973], [4.038086, 1.147379, 40.34071], [4.029379, 1.173994, 0.232025], [1.687588, 4.539049, 23.679186], [1.691458, 4.52722, 31.777923], [1.695328, 4.515391, 39.87666], [4.54233, 4.026388, 24.159367], [4.5462, 4.014559, 32.258104], [4.55007, 4.00273, 40.356841], [4.541363, 4.029345, 0.248156], [0.339314, 0.060361, 25.943768], [0.343184, 0.048532, 34.042505], [0.347054, 0.036703, 42.141242], [2.55066, 2.893012, 26.000152], [2.55453, 2.881183, 34.098889], [2.5584, 2.869354, 42.197626], [1.396091, 1.531258, 28.193281], [1.399961, 1.519429, 36.292018], [1.403831, 1.5076, 44.390755], [4.178563, 1.381859, 27.740169], [4.182433, 1.37003, 35.838906], [4.186303, 1.358201, 43.937643], [1.543241, 4.316399, 28.18099], [1.547111, 4.30457, 36.279727], [1.550981, 4.292741, 44.378464], [4.325714, 4.167, 27.727878], [4.329584, 4.155171, 35.826615], [4.333454, 4.143342, 43.925352], [5.37862, 5.649725, 21.878654], [5.38249, 5.637896, 29.977391], [5.38636, 5.626067, 38.076128], [5.39023, 5.614238, 46.174865], [3.171145, 2.805245, 29.921007], [3.175015, 2.793416, 38.019744], [3.178885, 2.781587, 46.118481], [5.716967, -0.002957, 23.911211], [5.720837, -0.014786, 32.009948], [5.724707, -0.026615, 40.108685], [2.858967, 2.855043, 23.911211], [2.862837, 2.843214, 32.009948], [2.866707, 2.831385, 40.108685], [2.858, 2.858, -0.0], [5.718902, -0.008871, 27.96058], [5.722772, -0.0207, 36.059317], [5.726642, -0.032529, 44.158054], [2.860902, 2.849129, 27.96058], [2.864772, 2.8373, 36.059317], [2.868642, 2.825471, 44.158054], [2.870928, 5.604003, 25.993854], [2.874798, 5.592174, 34.092591], [2.878668, 5.580345, 42.191328], [5.707675, 2.758002, 25.996319], [5.711545, 2.746173, 34.095056], [5.715415, 2.734344, 42.193793], [2.847006, 0.106083, 21.828568], [2.850876, 0.094254, 29.927305], [2.854746, 0.082425, 38.026042], [2.858616, 0.070596, 46.124779], [0.014129, 2.940255, 29.92484], [0.017999, 2.928426, 38.023577], [0.021869, 2.916597, 46.122314]]}, "structure_after_relaxing_A": {"symbols": ["O", "O", "O", "O", "O", "O", "O", "O", "O", "O", "O", "O", "O", "O", "O", "O", "O", "O", "O", "O", "O", "O", "O", "O", "O", "O", "O", "O", "O", "O", "O", "O", "O", "Nb", "Nb", "Nb", "Nb", "Nb", "Nb", "Nb", "Nb", "Nb", "Nb", "Nb", "K", "K", "K", "K", "K", "K", "K", "K", "K", "K", "K", "O", "O", "O", "O", "O", "O", "O", "O", "O", "O", "O", "O", "O", "O", "O", "O", "O", "O", "O", "O", "O", "O", "O", "O", "O", "O", "O", "O", "O", "O", "O", "O", "O", "O", "O", "O", "O", "O", "O", "Hf", "Hf", "Hf", "Hf", "Hf", "Hf", "Hf", "Hf", "Hf", "Hf", "Ti", "Ti", "Ti", "Sr", "Sr", "Sr", "Sr", "Sr", "Sr", "Sr", "Sr", "Sr", "Sr", "Sr", "Sr", "Sr"], "cell": [[5.716, 0.0, 0.0], [0.0, 5.716, 0.0], [0.012578, -0.038444, 48.207422]], "positions": [[1.435252, 1.335734, 47.939761], [1.428993, 1.429006, 7.958452], [1.392346, 1.414081, 15.909785], [4.286993, 1.428994, 7.959022], [4.254155, 1.445015, 15.924789], [1.390297, 4.269769, 47.94373], [1.429007, 4.287006, 7.958452], [1.394111, 4.303125, 15.90393], [4.287007, 4.286994, 7.959022], [4.25459, 4.273533, 15.919745], [5.774306, 0.00234, 1.961912], [5.716414, -4e-06, 9.948421], [5.700534, -0.010934, 17.901716], [2.765521, 2.856508, 2.032858], [2.857586, 2.857996, 9.948421], [2.788942, 2.866132, 17.889748], [1.392157, 1.411655, 4.006438], [1.428993, 1.429006, 11.938391], [1.43643, 1.387898, 19.943732], [4.261695, 1.441284, 3.959997], [4.286993, 1.428994, 11.93782], [4.260332, 1.442334, 19.83089], [1.394439, 4.309402, 4.004868], [1.429007, 4.287006, 11.938391], [1.420712, 4.31796, 19.95957], [4.261392, 4.279633, 3.95859], [4.287007, 4.286994, 11.93782], [4.226531, 4.314328, 19.874077], [5.68705, 0.000239, 5.971111], [5.715586, 4e-06, 13.92779], [2.844774, 2.859106, 5.978731], [2.858414, 2.858004, 13.92779], [2.926968, 2.794608, 21.822875], [-0.018497, 0.010898, 0.004661], [5.716, 0.0, 7.958737], [5.873961, -0.000436, 15.908105], [2.858, 2.858, 7.958737], [3.014139, 2.859867, 15.91978], [5.878768, 0.005567, 4.001717], [5.716, 0.0, 11.938106], [5.859285, 0.00837, 19.883458], [3.018838, 2.863857, 3.960045], [2.858, 2.858, 11.938106], [3.01445, 2.868373, 19.893736], [2.905454, 0.009112, 1.990484], [2.858001, 6e-06, 9.948421], [2.931794, 0.004911, 17.873837], [5.752727, 2.868368, 1.988199], [5.715999, 2.858006, 9.948421], [5.79524, 2.860979, 17.895469], [2.900757, 0.002081, 5.987247], [2.857999, -6e-06, 13.92779], [5.753303, 2.860422, 5.9889], [5.716001, 2.857994, 13.92779], [5.765164, 2.888461, 21.907965], [1.211007, 1.658542, 23.912627], [1.179474, 1.67187, 31.761792], [1.181114, 1.659429, 39.861714], [4.05255, 1.187163, 24.057852], [4.034216, 1.159208, 32.241973], [4.032448, 1.139768, 40.338309], [4.351912, 1.43428, -0.035142], [1.732759, 4.576563, 23.724279], [1.691458, 4.52722, 31.777923], [1.696737, 4.515201, 39.882157], [4.505578, 4.08027, 24.142628], [4.5462, 4.014559, 32.258104], [4.553922, 3.996283, 40.35622], [4.301546, 4.342713, -0.028563], [0.286772, -0.039452, 25.95408], [0.343184, 0.048532, 34.042505], [0.334852, 0.042806, 42.142398], [2.598426, 2.931064, 26.02667], [2.55453, 2.881183, 34.098889], [2.571393, 2.865237, 42.193108], [1.41498, 1.515135, 28.169984], [1.399961, 1.519429, 36.292018], [1.394623, 1.511228, 44.362595], [4.205256, 1.411421, 27.739989], [4.182433, 1.37003, 35.838906], [4.172336, 1.338165, 43.969098], [1.525408, 4.299378, 28.204439], [1.547111, 4.30457, 36.279727], [1.557711, 4.296378, 44.345744], [4.301314, 4.192982, 27.784799], [4.329584, 4.155171, 35.826615], [4.348802, 4.129501, 43.956901], [5.536592, 5.729597, 21.803718], [5.383886, 5.653285, 29.98477], [5.38636, 5.626067, 38.076128], [5.489154, 5.671103, 46.189299], [3.170462, 2.792398, 29.931314], [3.175015, 2.793416, 38.019744], [3.103758, 2.823505, 46.094404], [5.752861, -0.009182, 23.922236], [5.720837, -0.014786, 32.009948], [5.723412, -0.027968, 40.107705], [2.84873, 2.8616, 23.975072], [2.862837, 2.843214, 32.009948], [2.868434, 2.828516, 40.103705], [2.859205, 2.868846, -0.044184], [5.722022, 0.008147, 27.970358], [5.722772, -0.0207, 36.059317], [5.728051, -0.059284, 44.156219], [2.878892, 2.878242, 27.983813], [2.864772, 2.8373, 36.059317], [2.844243, 2.792044, 44.147335], [2.870806, 5.648015, 25.974145], [2.874798, 5.592174, 34.092591], [2.877753, 5.567608, 42.196448], [5.72075, 2.804486, 26.001154], [5.711545, 2.746173, 34.095056], [5.711968, 2.726044, 42.199492], [2.949506, 0.058726, 21.904642], [2.853943, 0.094762, 29.924553], [2.854746, 0.082425, 38.026042], [2.871258, -0.02366, 46.141772], [0.017451, 2.937128, 29.924566], [0.017999, 2.928426, 38.023577], [-0.005885, 2.839461, 46.147659]]}}, "run_times": ["r²SCAN relaxation of a strained layer in the DFT code, 4 runs (20 atoms): 29 to 88 s each on 16 vCPUs (AMD EPYC, Intel Xeon).", "r²SCAN bands and permittivity of a strained layer in the DFT code, 2 runs (20 atoms): 77 to 123 s each on 16 vCPUs (AMD EPYC, Intel Xeon).", "r²SCAN, HSE06, dielectric-dependent hybrid and spin–orbit levels of a strained layer in the DFT code, 2 runs (20 atoms): 96 to 397 s each on 16 vCPUs (AMD EPYC, Intel Xeon).", "r²SCAN relaxation of the superlattice (120 atoms): 417 s on 16 vCPUs (Intel Xeon)."]}